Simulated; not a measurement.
{"formula": "La3Ni4Al2", "space_group": "C2/m", "property": "Bader charges", "method": {"name": "r²SCAN, with Bader's analysis of the density", "program": "our DFT code", "known_error": "In our tests on over 100 crystals, our DFT code's and VASP's mean charges of an element differed by 0.01 e in the median, and by about 0.3 e at most, in perchlorates, where our DFT code's match a calculation with all the electrons."}, "notes": ["Sites are numbered by element in the order of the structure's list, and are given only where an element's atoms differ by 0.05 e or more.", "A Bader charge is not an oxidation state: in a salt it's usually smaller, and in an alloy it also counts how the atoms share the space.", "Our own script averages the atoms' charges, and gives any maximum of the density on a bond between two like atoms of a non-metal or metalloid to those atoms.", "Electrons between the atoms, as in an electride, count as an atom's unless the density has a maximum there."], "structure": {"cell": {"a": 10.344, "b": 4.234, "c": 8.251, "beta": 98.16}, "sites": [["La", "2a", 0, 0, 0], ["La", "4i", 0.3766, 0, 0.6184], ["Ni", "4i", 0.0878, 0, 0.643], ["Ni", "4i", 0.2574, 0, 0.911], ["Al", "4i", 0.3222, 0, 0.2075]], "relaxed_in": "r²SCAN", "starting_structure": "a calculated one from the Alexandria database"}, "values": {"mean_charges_e": {"La": 1.23, "Ni": -1.36, "Al": 0.88}, "charges_of_unlike_sites_e": {"La1": 1.36, "La2": 1.16, "Ni1": -1.26, "Ni2": -1.46}, "mean_basin_volumes_Å3": {"La": 23.4, "Ni": 20.3, "Al": 13.7}}, "ground_state": {"method": "r²SCAN", "program": "our DFT code", "energy_above_hull_meV_per_atom": 6, "magnetic_order": "none"}, "run_times": {"this_property": ["Our DFT code, r²SCAN single point with Bader charges (9 atoms, 480 k-points): 17 s on 16 vCPUs (AMD EPYC)."]}}